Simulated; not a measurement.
{"film": "amorphous Ge₂As₃Se₅", "guest": "Sc", "method": "Plane-wave PAW DFT in our DFT code, at Γ, in fixed periodic cells with one added atom of the guest. Many starts were proposed by a learned potential, and r²SCAN found every structure here, with a cutoff of 330 eV, coarse grids and a held total spin. Energies are single points at those structures, with a free spin and the program's search for lower electronic states, in r²SCAN, r²SCAN+rVV10 and PBEsol at 570 eV, and in HSE06 and DD-PBE0 at 510 eV. (The cutoffs are smooth, and the program's warnings quote their upper ends, 10% higher.) Another method may prefer another site, spin or path than r²SCAN's. DD-PBE0 is PBE0 with 1/ε∞ of exact exchange, here 0.14. A full shell with a wide gap was tested for a magnetic state only in r²SCAN. There is no spin–orbit coupling, and no thermal or zero-point term. A cell's highest filled and lowest empty Kohn–Sham levels are given where they lie at the guest, shifted for its images, which can put them outside the gap.", "cells": "The film is modelled by 6 periodic cells, with no surface, which were chosen from 10 for a low energy and a wide gap. First a learned NEP potential quenched them from the melt at a median rate of about 0.5 K/ps under 0.3 GPa, and the learned PET-MAD-S 1.6 annealed those. r²SCAN, in an earlier build of our DFT code, then aged each by keeping whichever of over 100 local disturbances lowered it, and r²SCAN+rVV10 relaxed it to zero stress. This record uses 2 of them.", "check_against_measurements": "We found no measured energy of solution or charge level to check these against. In As₂Se₃, cells with Cu, Ag or Au are stablest at −1 at mid-gap, while tracers of all three drift as about +1 in the real glass. In HSE06, +1 lies under 0.1 eV higher (4% of the gap or less). The guest's Bader charge is nearly the same at both, so the glass holds the two further electrons. Ten ions' bonds in silica, two silicate glasses and As₂Se₃ were a mean of 3.7% from those in X-ray absorption, and mostly too long, which missed our mark of 3%. The measured ions have compensating charges nearby, which these lack, and six are in a glass of another composition.", "known_errors": "Cells scatter by a median 0.14 eV, and in 10 trials another seed's first search moved the stablest energy by a mean of 0.15 eV (each about 6% of a typical one), and at worst by 0.65 eV. In cells four times as large, 9 energies at charge +1 moved by a mean of 0.02 eV (about 1%), 16 at +2 by 0.10 eV (2%), and 10 at higher charges by 0.25 eV (5%), and at worst by 0.53 eV. About a tenth of charged sites have a potential that is centred away from the guest, and can be further off. VASP's r²SCAN, at the same structures, differed from 21 energies of solution by a mean of 0.04 eV (1.5%). A search twice as hard found a site over 0.1 eV lower for 16 of 81 charges, and ended that much higher for 3. Real films have rarer and deeper sites, and other defects, than a few small cells do, and their density may differ.", "film_alone": {"atoms_in_a_cell": {"As": 30, "Ge": 20, "Se": 50}, "density_g_per_cm3": 4.48, "r²SCAN_permittivity_at_Γ_as_a_median_of_three_cells": {"static": 9.21, "optical": 6.99}, "gap_at_Γ_eV": {"r²SCAN": 1.32, "r²SCAN+rVV10": 1.31, "PBEsol": 1.06, "HSE06": 1.78, "DD-PBE0": 1.85}, "flaws_summed_over_these_cells": {"As with 4 bonds": 1, "Ge with 3 bonds": 2, "Ge with 2 bonds": 2, "Se with 3 bonds": 3, "Se with 1 bonds": 2}}, "definitions": "An energy of solution is that of moving one atom from its own crystal (hcp Sc, relaxed in each semilocal method on a dense mesh), or from the vacuum, to the lowest site found in a cell. Any electrons go to or from the middle of that method's gap. A real contact sets another Fermi level, and each eV higher adds the charge × 1 eV, so a negative energy needn't mean that the metal dissolves. A charge is the whole cell's, and needn't be the guest's oxidation state. Its images are corrected by Kumagai and Oba's scheme. Charges from 0 to +3 were tried. A learned potential relaxed over 100 starts in a cell, in its voids and its bonds, and at each charge r²SCAN relaxed the lowest few and some others. The guest replaces no atom, so a slow reaction with the film could end lower. A charge has values only if r²SCAN leaves no loose electron, hole or spin in the film in at least half of the cells, though the film's own bonds may take up or give a pair of electrons. A level under 0 or over the gap lies in a band. Two of the film's atoms count as bonded up to 0.33 Å over their covalent radii's sum, unless both are Si, Ge, B or P and they share two or more N, O or C neighbours. A bond is listed as broken or made only if their distance also changes by over 0.5 Å, and a metal's contacts with metals, Si or Ge aren't listed.", "stablest_charge_at_mid-gap": {"r²SCAN": "+1", "r²SCAN+rVV10": "+1", "PBEsol": "+1", "HSE06": "+1", "DD-PBE0": "+1"}, "its_mean_energy_of_solution_eV": {"from_its_crystal": {"r²SCAN": -3.57, "r²SCAN+rVV10": -3.68, "PBEsol": -3.26}, "from_the_free_atom": {"r²SCAN": -7.58, "r²SCAN+rVV10": -7.87, "PBEsol": -7.79, "HSE06": -7.13, "DD-PBE0": -7.14}}, "references'_moments_μB": {"the_free_atom": 1.0, "an_atom_of_its_crystal": {"r²SCAN": 0.7, "r²SCAN+rVV10": 0.7, "PBEsol": 0.0}}, "mean_charge_levels_over_the_valence_edge_eV": {"r²SCAN": {"+3/+1": -0.34}, "r²SCAN+rVV10": {"+3/+1": -0.34}, "PBEsol": {"+3/+1": -0.32}, "HSE06": {"+3/+1": -0.1}, "DD-PBE0": {"+3/+1": -0.04}}, "methods_agree_on": {"the_stablest_charge": true, "the_sign_from_its_crystal": true, "the_sign_from_the_free_atom": true}, "by_charge": {"+1": {"mean_from_its_crystal_eV": {"r²SCAN": -3.57, "r²SCAN+rVV10": -3.68, "PBEsol": -3.26}, "mean_from_the_free_atom_eV": {"r²SCAN": -7.58, "r²SCAN+rVV10": -7.87, "PBEsol": -7.79, "HSE06": -7.13, "DD-PBE0": -7.14}, "r²SCAN_lowest_sites": {"cell 1": {"from_its_crystal_eV": -3.09, "charge_correction_in_that_eV": 0.17, "film's_bonds_changed": {"broken": {"As–Se": 2}, "made": {"As–Se": 1}}, "neighbours_Å": "Se 2.62, Se 2.64, Se 2.74, Se 2.85, Se 2.90, Se 3.05", "guest's_Bader_charge_e": 1.77, "cell's_moment_μB": 0, "atoms_within_3.6_Å_of_the_guest_xyz": "Se 2.18 1.23 0.76; Se -1.54 2.00 0.77; Se -1.36 0.48 -2.33; Se -1.10 -2.62 -0.27; Se -0.72 -0.29 2.80; Se 1.55 -1.26 -2.31; Ge 1.16 1.26 2.83; As -1.50 2.81 -1.43"}, "cell 2": {"from_its_crystal_eV": -4.05, "charge_correction_in_that_eV": 0.1, "film's_bonds_changed": {"broken": {"As–Se": 3, "Ge–Se": 1, "Se–Se": 1}, "made": {"As–Se": 3, "Ge–Se": 1}}, "neighbours_Å": "Se 2.62, Se 2.75, Se 2.76, Se 2.76, Se 2.83, Se 2.83", "guest's_Bader_charge_e": 1.8, "cell's_moment_μB": 0, "atoms_within_3.6_Å_of_the_guest_xyz": "Se 1.03 2.39 0.24; Se 1.48 -1.02 -2.08; Se 1.64 -1.55 1.59; Se -1.59 -2.24 -0.30; Se -1.51 0.25 2.37; Se -1.42 1.22 -2.12; Ge -0.28 -0.43 -3.45; As 0.44 2.84 -1.98; As 0.16 -3.43 0.85"}}}, "+3": {"mean_from_its_crystal_eV": {"r²SCAN": -1.58, "r²SCAN+rVV10": -1.7, "PBEsol": -1.57}, "mean_from_the_free_atom_eV": {"r²SCAN": -5.59, "r²SCAN+rVV10": -5.9, "PBEsol": -6.1, "HSE06": -5.14, "DD-PBE0": -5.21}, "r²SCAN_lowest_sites": {"cell 1": {"from_its_crystal_eV": -1.67, "charge_correction_in_that_eV": 1.25, "film's_bonds_changed": {"made": {"As–Se": 1}}, "neighbours_Å": "Se 2.55, Se 2.73, Se 2.73, Se 2.81, Se 2.97, Ge 3.15", "guest's_Bader_charge_e": 1.76, "cell's_moment_μB": 0, "atoms_within_3.6_Å_of_the_guest_xyz": "Se 0.73 2.17 1.12; Se -1.54 1.01 -2.00; Se 1.84 0.68 -1.89; Se 1.74 -1.66 1.44; Se -2.35 -1.81 -0.22; Ge -1.70 0.34 2.63"}, "cell 2": {"from_its_crystal_eV": -1.48, "charge_correction_in_that_eV": 1.22, "film's_bonds_changed": {"broken": {"As–As": 1, "Ge–Se": 2}, "made": {"As–Se": 1, "As–Ge": 1, "Ge–Se": 1}}, "neighbours_Å": "Se 2.49, Se 2.77, Se 2.86, Se 2.89, Ge 2.91, As 2.95, Se 3.24", "guest's_Bader_charge_e": 1.72, "cell's_moment_μB": 0, "atoms_within_3.6_Å_of_the_guest_xyz": "Se -0.93 2.31 -0.07; Se -1.93 -1.78 0.86; Se 1.14 -2.50 -0.79; Se 1.42 1.04 -2.29; Ge 2.65 0.99 0.69; As -1.48 -0.78 -2.43; Se 0.44 -0.81 3.11; As -1.91 -0.40 2.87; As -1.87 2.12 2.08"}}}}, "charges_with_no_value": {"0": "In r²SCAN much of the spin lies in the film, away from the guest, in most or all of the cells.", "+2": "In r²SCAN much of the spin lies in the film, away from the guest, in most or all of the cells."}, "doubts": ["Some of these results are doubtful; see the notes after them."], "notes_on_the_results": {"doubts": ["At charge +1 in cell 1, the guest binds to or undoes a flaw of the cell's own (As with 4 bonds, Se with 1 bonds), which may hold some of the charge, and may be rarer in a real film.", "At charge +1 in cell 2, the guest binds to or undoes a flaw of the cell's own (Ge with 3 bonds, Se with 1 bonds, Se with 3 bonds), which may hold some of the charge, and may be rarer in a real film.", "At charge +3 in cell 1, the guest binds to or undoes a flaw of the cell's own (Ge with 3 bonds, Se with 1 bonds), which may hold some of the charge, and may be rarer in a real film.", "At charge +3 in cell 2, the guest binds to or undoes a flaw of the cell's own (Ge with 3 bonds, Se with 1 bonds, Se with 3 bonds), which may hold some of the charge, and may be rarer in a real film."]}, "run_times": ["the guest's starting places, by geometry alone, 2 runs: 8 to 9 s each on 4 vCPUs (AMD EPYC 9755).", "relaxations with a learned potential, and not DFT, 16 runs (101 atoms): 2 to 17 s each on one shared H100.", "relaxations at each charge, in r²SCAN at the searches' cutoff, in our DFT code, 2 runs (101 atoms): 161 to 206 s each on one H100.", "single points in r²SCAN, then r²SCAN+rVV10, then PBEsol, with the search for lower states, in our DFT code, 6 runs (100 to 101 atoms): 223 to 940 s each on 8 vCPUs (AMD EPYC, AMD EPYC 9755, Intel Xeon).", "single points in HSE06, then DD-PBE0, with the search for lower states, in our DFT code, 2 runs (100 atoms): 1,172 to 3,849 s each on 16 vCPUs (AMD EPYC, Intel Xeon).", "relaxations at each charge, in r²SCAN at the searches' cutoff, in our DFT code (101 atoms): 1,352 s on 4 vCPUs (AMD EPYC 9755).", "single points in HSE06, then DD-PBE0, with the search for lower states, in our DFT code, 4 runs (101 atoms): 46 to 49 s each on one H100.", "relaxations of the film with the guest taken out, in r²SCAN at the searches' cutoff, in our DFT code, 2 runs (100 atoms): 693 to 950 s each on 4 vCPUs (AMD EPYC 9755).", "single points in r²SCAN, with the search for lower states, in our DFT code, 2 runs (100 atoms): 142 to 240 s each on 8 vCPUs (AMD EPYC 9755).", "the free atom in r²SCAN, in our DFT code (1 atoms): 70 s on 8 vCPUs (AMD EPYC).", "the free atom in r²SCAN+rVV10, in our DFT code (1 atoms): 98 s on 8 vCPUs (AMD EPYC).", "the free atom in PBEsol, in our DFT code (1 atoms): 54 s on 8 vCPUs (AMD EPYC).", "the free atom in HSE06, in our DFT code (1 atoms): 101 s on 8 vCPUs (AMD EPYC).", "the free atom in DD-PBE0, in our DFT code (1 atoms): 110 s on 8 vCPUs (AMD EPYC 9755).", "the guest's own crystal, relaxed in r²SCAN, in our DFT code (2 atoms): 36 s on 8 vCPUs (AMD EPYC).", "the guest's own crystal, relaxed in r²SCAN+rVV10, in our DFT code (2 atoms): 35 s on 8 vCPUs (AMD EPYC).", "the guest's own crystal, relaxed in PBEsol, in our DFT code (2 atoms): 18 s on 8 vCPUs (AMD EPYC)."]}